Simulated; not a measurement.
{"formula": "Y2Ir7B3", "space_group": "P6/mmm", "property": "Mössbauer parameters", "of": {"nucleus": "193Ir"}, "method": {"name": "r²SCAN", "program": "dft", "known_error": "These runs use's own PAW data, which differ from the ground state's."}, "notes": ["Spin–orbit coupling is left out, which can move the gradients at and beside Ir. In our tests it moved some heavy elements' by next to nothing, and Bi's in Bi₂Se₃ by over half.", "The line was fitted to shifts from −2.26 to +0.26 mm/s, so one outside that range may be further off."], "caution": "Some of these results are doubtful; see the notes after them.", "structure": {"cell": {"a": 5.478, "c": 13.289}, "sites": [["Y", "1a", 0, 0, 0], ["Y", "1b", 0, 0, 0.5], ["Y", "2e", 0, 0, 0.2618], ["Ir", "2c", "1/3", "2/3", 0], ["Ir", "6i", 0.5, 0, 0.163], ["Ir", "6i", 0.5, 0, 0.3876], ["B", "2d", "1/3", "2/3", 0.5], ["B", "4h", "1/3", "2/3", 0.2719]], "relaxed_in": "r²SCAN", "starting_structure": "a guess, made by putting other elements into another crystal's structure, and relaxing or resizing it with learned potentials"}, "values": {"sites": {"Ir1": {"isomer_shift_mm_per_s": 0.28, "quadrupole_splitting_mm_per_s": -0.38, "Vzz_1e21_V_per_m2": -2.47, "asymmetry": 0, "Vzz_axis": "along c"}, "Ir2": {"isomer_shift_mm_per_s": 0.35, "quadrupole_splitting_mm_per_s": -2.75, "Vzz_1e21_V_per_m2": -17.6, "asymmetry": 0.29, "Vzz_axis": "at right angles to c"}, "Ir3": {"isomer_shift_mm_per_s": -0.07, "quadrupole_splitting_mm_per_s": 2.21, "Vzz_1e21_V_per_m2": 13.9, "asymmetry": 0.43, "Vzz_axis": "along c"}}, "mean_isomer_shift_mm_per_s": 0.16}, "ground_state": {"method": "r²SCAN", "program": "dft", "energy_above_hull_meV_per_atom": 34, "magnetic_order": "none"}, "notes_on_the_results": {"notes": ["The parameters are for atoms at rest. Velocities are for the γ ray of 73 keV. The splitting has the sign of eQVzz, for the ground level's tabulated quadrupole moment Q of +751 mb (Stone, IAEA, INDC(NDS)-0833, 2021). A site's number counts its element's sites in the structure's order.", "At Ir1, a coarser mesh of k-points changes the quadrupole splitting by 0.04 mm/s.", "By Löwdin's projections in the DFT code, Ir1's d orbitals hold 7.94 electrons, and dxy + dx²−y² − (dxz + dyz)/2 − dz² is +0.44, with z along the axis of Vzz; Ir2's d orbitals hold 7.90 electrons, and dxy + dx²−y² − (dxz + dyz)/2 − dz² is +0.23, with z along the axis of Vzz; Ir3's d orbitals hold 7.87 electrons, and dxy + dx²−y² − (dxz + dyz)/2 − dz² is +0.13, with z along the axis of Vzz. These counts move charge from anions to cations, so they compare only between sites with like neighbours, and to about 0.03 electron. A positive imbalance makes Vzz more positive, but uneven p orbitals, which aren't counted, often outweigh it.", "The isomer shift is against Ir metal, from the density at the nucleus by a straight line that is fitted to the measured shifts of 7 sites. So few sites make the known error itself unsure, and five of them are complex ions, which we calculated in salts of our own choice."]}, "run_times": {"this_property": ["r²SCAN single point with electric field gradients (24 atoms, 720 k-points): 65 s on 4 vCPUs (Intel Xeon).", "r²SCAN single point with electric field gradients on a coarser k-mesh as a check (24 atoms, 324 k-points): 84 s on 4 vCPUs (Intel Xeon).", "r²SCAN single point (24 atoms, 324 k-points): 27 s on 16 vCPUs (Intel Xeon).", "Together these used 17 vCPU-minutes."]}}